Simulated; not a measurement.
{"formula": "VPt2", "space_group": "Immm", "property": "relaxed structure and ground state", "method": {"name": "BEEF-vdW", "program": "VASP 6.6.1", "in_general": "The crystal is relaxed with density functional theory in VASP, a plane-wave PAW code, using BEEF-vdW, a nonlocal van der Waals functional that was trained on molecules, solids and surfaces, with spin. DFT starts from a learned potential's guess (PET-MAD or PET-OMat) where that lies near the starting structure, and from the starting structure too where the guess goes far. A few collinear magnetic orders are tried wherever a moment survives, and the relaxation keeps the starting symmetry unless such an order lowers it. All this is at 0 K, for perfectly ordered crystals, without zero-point energy, spin–orbit coupling or a Hubbard U. VASP gives the energies, forces and stresses, and our own optimiser moves the atoms and the cell, with the stress corrected for the finite cutoff."}, "structure": {"cell": {"a": 2.759, "b": 3.825, "c": 8.47}, "sites": [["V", "2a", 0, 0, 0], ["Pt", "4i", 0, 0, 0.34]], "relaxed_in": "BEEF-vdW", "starting_structure": "a measured one from the Crystallography Open Database", "before_relaxation": {"space_group": "Immm", "cell": {"a": 2.73, "b": 3.8, "c": 8.323}, "sites": [["V", "2a", 0, 0, 0], ["Pt", "4i", 0, 0, 0.341]]}}, "values": {"volume_Å3_per_atom": 14.9, "density_g_per_cm3": 16.39, "formation_energy_eV_per_atom": -0.51, "band_gap_eV": 0.0, "magnetic_order": "none"}, "measured": ["Measured at an unlisted temperature: a = 2.730 Å, b = 3.800 Å and c = 8.323 Å (Giessen and Grant, Journal of the Less-Common Metals 8, 114, 1965; COD 1538092). The relaxed volume is 3.5% larger. In the measured cell, the relaxed fractional coordinates put every atom within 0.01 Å of its measured place."], "notes_on_the_results": {"notes": ["Relaxed VPt₂: space group Immm, 3 atoms in the primitive cell, 14.90 Å³ per atom, 16.39 g/cm³", "Neighbours: V has 10 Pt (8 at 2.72 and 2 at 2.88 Å) and 2 V at 2.76 Å [cuboctahedron]. Pt has 7 Pt (1 at 2.71, 2 at 2.76 and 4 at 2.81 Å) and 5 V (4 at 2.72 and 1 at 2.88 Å) [cuboctahedron].", "Formation energy: −0.510 eV per atom, from bcc V (space group Im-3m) and fcc Pt (space group Fm-3m, ferromagnetic in BEEF-vdW, unlike the real metal).", "Magnetism: no moments. No lower state came from starting with parallel or opposed spins.", "Band gap (BEEF-vdW): none, so it is a metal. The density of states at the Fermi level, averaged over about 0.1 eV, is 0.74 per eV per atom."]}, "run_times": {"this_calculation": ["VASP, BEEF-vdW single point, 9 runs (light settings): from 31 s (3 atoms, 120 k-points, spin-polarised) to 6.8 min (6 atoms, 288 k-points, spin-polarised) on 16 vCPUs, summing to 15 min.", "The learned potential PET-OMat, finite-difference Hessian to precondition DFT's relaxation, 2 runs (3 atoms): 12 to 15 s each on 4 vCPUs (AMD EPYC).", "VASP, BEEF-vdW relaxation, 2 runs (3 atoms): 85 s (480 k-points, 3 steps) and 7.3 min (2,560 k-points, 4 steps) on 16 vCPUs (Intel Xeon).", "VASP, BEEF-vdW single point with band energies (3 atoms, 960 k-points, bands at 408 k-points): 94 s on 16 vCPUs (AMD EPYC).", "Together these used 6.7 vCPU-hours."]}}